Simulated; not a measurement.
{"formula": "Cs2TlInBr6", "space_group": "Fm-3m", "property": "refractive index and optical absorption", "method": {"name": "r²SCAN+rVV10 by independent particles, moved to HSE06's gap, without excitons, local fields, phonons or spin–orbit coupling", "program": "dft", "known_error": "In our tests on 54 crystals with direct gaps over 1.2 eV, it missed the refractive index measured below the gap by 3% on average, while Abbe numbers were about a quarter too high, and absorption near the edge was often only half the measured."}, "notes": ["The onsets share the error of HSE06's gap. In our tests on 31 oxides and halides of Zn, Cd, Ga, In, Ge, Sn or Sb, HSE06's gap was nearly always narrower than the measured one, by 0.55 eV on average.", "In our tests on five halides of Tl or Pb, HSE06's gap with the coupling was 0.4 to 1.0 eV narrower than the measured one.", "Coordinates of k are in the reciprocal axes of the conventional cell.", "The remaining notes are on the crystal's structure and ground state.", "Without spin–orbit coupling, the gap in r²SCAN+rVV10 of a halide of Tl or Pb is typically about 10% too narrow."], "caution": "Some of these results are doubtful; see the notes after them.", "values": {"refractive_index_at_long_wavelengths": 1.96, "electronic_permittivity": 3.84, "refractive_index_at_589_nm": 2.09, "abbe_number": null, "onset_of_direct_absorption_at_1_per_μm_eV": 3.05, "onset_above_band_gap_eV": 0.79, "onset_of_direct_absorption_at_10_per_μm_eV": 3.05, "direct_absorption_at_589_nm_per_μm": 0, "efficiency_of_an_ideal_solar_cell_0.5_μm_thick_by_direct_absorption_percent": 2.8}, "structure": {"cell": {"a": 11.499}, "sites": [["Cs", "8c", 0.25, 0.25, 0.25], ["Tl", "4a", 0, 0, 0], ["In", "4b", 0.5, 0.5, 0.5], ["Br", "24e", 0.2675, 0, 0]], "relaxed_in": "r²SCAN+rVV10", "starting_structure": "a calculated one from the Materials Project"}, "ground_state": {"method": "r²SCAN+rVV10", "program": "dft", "energy_above_hull_meV_per_atom": 30, "magnetic_order": "none"}, "notes_on_the_results": {"notes": ["Every transition is moved up by 0.41 eV, which makes the least direct gap 3.05 eV, as in HSE06. The band gap in HSE06 is 2.26 eV, and without phonons nothing is absorbed between the two.", "The transition across r²SCAN+rVV10's least direct gap, at a point near k = (0.69, 0.53, 0.27), is allowed: its Kane energy 2|p|²/m is 2.67 eV, as a mean over polarisations.", "Up to 10 eV, the mean ε₂, smoothed by 0.1 eV, has peaks of 4.5 at 3.1 eV, 1.4 at 4.6 eV, 3.7 at 6.5 eV and 3.7 at 8.4 eV.", "The index rises by 0.1528 from 656 to 486 nm, for an Abbe number of 7.1, which doesn't count, since with phonons the crystal would absorb some of that light across its indirect gap.", "Sunlight (AM1.5G) offers 9.6 mA/cm² above the band gap of 2.26 eV, of which a film 500 nm thick on a mirror, with no reflection at its front, absorbs 1.6 by direct transitions. With only the radiative loss of a perfect absorber with that gap, a film's efficiency would be 2.8%. With so indirect a gap a real film also absorbs with a phonon's help, as silicon does, and could be far more efficient.", "Spin–orbit coupling, which is left out, narrows the least direct gap by 0.08 eV, and may move the onsets by as much."]}, "run_times": {"this_property": ["HSE06 single point with band energies (10 atoms, 3×3×3 k-mesh, bands at 4 k-points): 10 s on 16 vCPUs (AMD EPYC).", "r²SCAN+rVV10 single point with independent-particle optics (10 atoms, 4×4×4 k-mesh, 108 bands, k·p interpolation between the k-points): 23 s on 4 vCPUs (AMD EPYC).", "r²SCAN+rVV10 single point with independent-particle optics (10 atoms, 4×4×4 k-mesh, 1 k-point for the optics, 26 empty bands): 15 s on 4 vCPUs (AMD EPYC).", "Together these used 5.2 vCPU-minutes."]}}